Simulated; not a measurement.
{"formula": "Sr2Ca2In2N", "space_group": "I4_1/amd", "property": "electron–phonon coupling and superconductivity", "method": {"name": "Harmonic phonons and their coupling to the electrons by linear response in r²SCAN, without spin–orbit coupling, and then the isotropic Eliashberg equations, with an assumed μ* of 0.13, the conventional value (arXiv:cond-mat/9604124), which we take at the phonons' root mean square energy", "program": "dft", "known_error": "In our tests on 39 superconductors it gave 0.3 to 5.5 times the measured transition temperature, and typically 1.3 times, on 20 its λ was typically 1.5 times the value inferred from experiment, and a few metals that hardly superconduct, or don't, got transitions of up to 12 K."}, "notes": ["The mesh of phonons stands for a supercell 16 Å wide. The electrons' smearing of 0.4 eV, with which the phonons were calculated, can hide a weak charge-density wave. For the sums over the Fermi surface, the phonons and their coupling were interpolated onto a much denser mesh.", "A transition temperature of zero means that none was found down to 0.1 K."], "caution": "Some of these results are doubtful; see the notes after them.", "structure": {"origin_choice": 2, "cell": {"a": 5.199, "c": 28.493}, "sites": [["Sr", "8e", 0, 0.25, 0.1266], ["Ca", "8e", 0, 0.25, 0.7928], ["In", "8e", 0, 0.25, 0.2829], ["N", "4a", 0, 0.75, 0.125]], "relaxed_in": "r²SCAN", "starting_structure": "a calculated one, made by putting other elements into a structure from the Materials Project or the Crystallography Open Database and relaxing it with the learned potential PET-OMat"}, "values": {"electron_phonon_coupling_lambda": 0.24, "lambda_by_the_element_that_moves": {"Sr": 0.07, "Ca": 0.04, "In": 0.12, "N": 0.01}, "three_lowest_branches_share_of_lambda_percent": 14, "most_strongly_coupled_share_of_the_zone_that_gives_half_of_lambda_percent": 42, "superconducting_temperature_K": 0.0, "superconducting_temperature_at_other_mu_star_K": {"0.10": 0, "0.16": 0}, "superconducting_temperature_anisotropic_K": 0.0, "sommerfeld_coefficient_with_phonon_enhancement_mJ_per_K2_per_mol_of_formula_units": 5.7, "states_of_both_spins_at_fermi_level_per_eV_per_atom": 0.28, "plasma_energy_eV": 2.3, "root_mean_square_fermi_speed_1e6_m_per_s": 0.45, "coupling_weighted_logarithmic_mean_phonon_energy_meV": 10, "coupling_weighted_root_mean_square_phonon_energy_meV": 14, "lambda_times_mean_square_phonon_energy_meV2": 51, "phonon_energy_below_which_half_of_lambda_lies_meV": 9.4, "highest_phonon_energy_meV": 51}, "ground_state": {"method": "r²SCAN", "program": "dft", "energy_above_hull_meV_per_atom": 10, "magnetic_order": "none"}, "notes_on_the_results": {"notes": ["The density of states is averaged over much less than 0.1 eV, and a mean over that range differs from it.", "With an eighth of the points on the mesh for the Fermi surface, λ comes out 1% higher. The full mesh's density of states is within 3% of the converged one. The phonons' own mesh wasn't refined. The phonons were calculated directly at none of the wavevectors that would double the primitive cell, so an instability there could be missed."]}, "run_times": {"this_property": ["r²SCAN single point, 2 runs (14 atoms): 14 s (25 k-points) and 23 s (256 k-points) on 4 vCPUs (Intel Xeon).", "r²SCAN relaxation (14 atoms, 100 k-points, 2 steps): 11 s on 16 vCPUs (Intel Xeon).", "r²SCAN DFPT electron–phonon coupling with its ground state, Boltzmann resistivity and Eliashberg equations (14 atoms, 72 k-points, 9-point q-mesh, 1,944-point fine k- and q-mesh): 50 min on 60 vCPUs (Intel Xeon).", "Together these used 50 vCPU-hours."]}}